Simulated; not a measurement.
{"formula": "BiIn3S4", "space_group": "Cc", "property": "electric field gradients and quadrupole couplings", "method": {"name": "r²SCAN+rVV10", "program": "dft", "known_error": "In our tests on 74 crystals, 83 quadrupole couplings of various elements lay typically 10% from the measured ones, and within 25% four times in five, though small ones can be far off."}, "notes": ["The gradients are for atoms at rest. Vzz is the tensor's principal value of largest size. A coupling is the size of eQVzz/h, for the isotope's tabulated quadrupole moment Q (Stone, IAEA, INDC(NDS)-0833, 2021, and for Bi arXiv:2503.19488). A site's number counts its element's sites in the structure's order. The gradients are calculated with harder PAW data than usual, which can change the gradients at elements other than Bi by about a tenth.", "Spin–orbit coupling is left out, which can move the gradients at and beside Bi and In. In our tests it moved some heavy elements' by next to nothing, and Bi's in Bi₂Se₃ by over half.", "The remaining notes are on the crystal's structure and ground state.", "The ground state's two gaps alone don't show whether spin–orbit coupling has inverted the bands.", "Without spin–orbit coupling, the gap in r²SCAN+rVV10 of a compound of Pb, Bi or Po can be far wider than the real one, as it is in PbTe and Bi₂Te₃.", "With spin–orbit coupling a gap in r²SCAN+rVV10 is usually too narrow, unless the bands are inverted, so it needn't be nearer the real one than the gap without."], "caution": "Some of these results are doubtful; see the notes after them.", "structure": {"cell": {"a": 13.401, "b": 7.148, "c": 8.696, "beta": 102.54}, "sites": [["Bi", "4a", 0, 0.0901, 0], ["In", "4a", 0.0297, 0.3911, 0.7802], ["In", "4a", 0.278, 0.0822, 0.6333], ["In", "4a", 0.3022, 0.3843, 0.287], ["S", "4a", 0.1734, 0.3974, 0.6315], ["S", "4a", 0.1995, 0.0974, 0.3321], ["S", "4a", 0.3701, 0.2204, 0.0705], ["S", "4a", 0.453, 0.2276, 0.7365]], "relaxed_in": "r²SCAN+rVV10", "starting_structure": "a calculated one from the Alexandria database"}, "values": {"sites": {"Bi": {"Vzz_1e21_V_per_m2": 89.7, "asymmetry": 0.74, "Vzz_axis": "towards a neighbouring S", "isotope": "209Bi", "quadrupole_coupling_size_MHz": 915, "highest_NQR_line_MHz": 145}, "In1": {"Vzz_1e21_V_per_m2": -12.7, "asymmetry": 0.81, "isotope": "115In", "quadrupole_coupling_size_MHz": 238, "highest_NQR_line_MHz": 37.5}, "In2": {"Vzz_1e21_V_per_m2": 2.88, "asymmetry": 0.78, "isotope": "115In", "quadrupole_coupling_size_MHz": 53.7, "highest_NQR_line_MHz": 8.49}, "In3": {"Vzz_1e21_V_per_m2": -12.2, "asymmetry": 0.37, "isotope": "115In", "quadrupole_coupling_size_MHz": 227, "highest_NQR_line_MHz": 37.4}, "S1": {"Vzz_1e21_V_per_m2": -6.74, "asymmetry": 0.13, "isotope": "33S", "quadrupole_coupling_size_MHz": 11.3, "highest_NQR_line_MHz": 5.67}, "S2": {"Vzz_1e21_V_per_m2": -6.64, "asymmetry": 0.95, "isotope": "33S", "quadrupole_coupling_size_MHz": 11.1, "highest_NQR_line_MHz": 6.36}, "S3": {"Vzz_1e21_V_per_m2": -3.86, "asymmetry": 0.12, "isotope": "33S", "quadrupole_coupling_size_MHz": 6.48, "highest_NQR_line_MHz": 3.25}, "S4": {"Vzz_1e21_V_per_m2": -7.17, "asymmetry": 0.82, "isotope": "33S", "quadrupole_coupling_size_MHz": 12.0, "highest_NQR_line_MHz": 6.66}}}, "ground_state": {"method": "r²SCAN+rVV10", "program": "dft", "energy_above_hull_meV_per_atom": 118, "magnetic_order": "none"}, "notes_on_the_results": {"notes": ["By Löwdin's projections, Bi's p orbital along the axis of Vzz holds 0.66 electrons, and the two across it 1.07 each on average. These counts move charge from anions to cations, so they compare only between sites with like neighbours, and to about 0.03 electron. In our tests such counts followed large changes of a gradient, but not always those of about 10%.", "Where the asymmetry is near 1, Vzz's sign and axis say little."]}, "run_times": {"this_property": ["r²SCAN+rVV10 single point with electric field gradients (16 atoms, 120 k-points, 800 eV cutoff): 39 s on 16 vCPUs (AMD EPYC).", "r²SCAN+rVV10 single point (16 atoms, 120 k-points): 20 s on 16 vCPUs (AMD EPYC).", "Together these used 16 vCPU-minutes."]}}